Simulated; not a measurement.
{"formula": "La2PBr2", "space_group": "P-3m1", "property": "orbital make-up of the electronic states", "method": {"name": "r²SCAN+rVV10, with Löwdin's projections of the states", "program": "our DFT code", "known_error": "In our tests on 61 crystals, our DFT code and VASP agreed within 0.05 eV on a centre and 1 point on a share nine times in ten, but another choice of orbitals often changes a share by 10 to 60% of itself, and typically moves a centre by 0.1 eV, or by 0.3 for an early metal's d and 0.7 for a metal's p."}, "notes": ["Our DFT code projects the states on free atoms' orbitals, made orthogonal by Löwdin's method, and our own script averages over energy, so counts and shares are approximate.", "A shell's centre is the mean energy of the middle 80% of its filled states, over all its element's atoms, and its marks are the means around their 10% and 90% points. Its count includes its share of the bonds, so a formally empty shell has one too.", "Energies are from the Fermi level, and states are counted down to −12 eV, or −17 for La 5d, P 3p and Br 4p. A shell may have gaps between its marks, so its centre is a mean and needn't be a level. Weight in a distant band can pull a mark far out, and the centre too.", "Densities of states are of both spins, and are converged to about 5%, except beside narrow peaks and in dips. Those at the Fermi level are averaged over about 0.1 eV, so beside a steep edge they take in its tail.", "The rest of the states lies in shells that aren't named, such as most elements' outer s, or in no orbital, as between the atoms. Most metals' empty p shells aren't projected on, so their neighbours' counts and shares take in part of that weight.", "The d shell of La is wide enough to take in part of the neighbours' states, so its weight in the filled states and at the Fermi level can be too high.", "The f shell of La is empty in the free atom, so its count is mixed in from other states, and its weight in the filled states and at the Fermi level depends much on the projection.", "These states are calculated without spin–orbit coupling, which would split Br 4p."], "structure": {"cell": {"a": 4.251, "c": 10.044}, "sites": [["La", "2d", "1/3", "2/3", 0.1632], ["P", "1a", 0, 0, 0], ["Br", "2d", "1/3", "2/3", 0.6512]], "relaxed_in": "r²SCAN+rVV10", "starting_structure": "a calculated one from the Materials Project"}, "values": {"filled_shells": {"La 5d": {"electrons_per_atom": 1.9, "centre_eV": null, "lower_mark_eV": null, "upper_mark_eV": -0.3}, "La 4f": {"electrons_per_atom": 0.2, "centre_eV": -2.8, "lower_mark_eV": -5.4, "upper_mark_eV": -0.3}, "P 3p": {"electrons_per_atom": 3.8, "centre_eV": -2.71, "lower_mark_eV": -3.4, "upper_mark_eV": -2.4}, "Br 4p": {"electrons_per_atom": 5.3, "centre_eV": -4.67, "lower_mark_eV": -5.3, "upper_mark_eV": -3.9}}, "states_at_the_fermi_level_per_eV_per_atom": 0.33, "mean_states_per_eV_per_atom_in_ranges_from_the_fermi_level": {"−1.5 to 0 eV": 0.13, "−0.3 to 0 eV": 0.31, "0 to 0.3 eV": 0.39, "0 to 1.5 eV": 0.52}, "shares_at_the_fermi_level_percent": {"La 5d": 78, "La 4f": 11, "Br 4p": 5, "P 3p": 3, "the rest": 4}, "states_at_the_fermi_level_per_eV_per_atom_of_its_element": {"La 5d": 0.65, "La 4f": 0.091, "P 3p": 0.046, "Br 4p": 0.04}}, "ground_state": {"method": "r²SCAN+rVV10", "program": "our DFT code", "energy_above_hull_meV_per_atom": 0, "magnetic_order": "none"}, "notes_on_the_results": {"notes": ["Part of La 5d lies far down, among the s bands, which pull its lower mark down to −8.7 eV, and can pull its centre too, which comes out at −3.32 eV, so neither is given as a value.", "Within 1.5 eV of the Fermi level the density of states, per eV and atom and averaged over about 0.1 eV, is highest (1.63) at the upper end of that range. Unaveraged, it is under 0.002, as in a gap or a very light band, from about −2.35 to −0.80 eV."]}, "run_times": {"this_property": ["Our DFT code, r²SCAN+rVV10 single point with density of states (5 atoms, 400 k-points, 2,268-point k-mesh for the density of states): 10 s on 16 vCPUs (AMD EPYC)."]}}